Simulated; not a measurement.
{"material": "amorphous Ta₂O₅", "defect": "interstitial Fe", "method": "These results are calculated by density functional theory, in the hybrid HSE06 unless a key names another functional. The film is modelled by 6 periodic cells, with no surface, which were chosen from 8 for a low energy and a wide gap. First the learned potential PET-MAD-S 1.6 quenched them from the melt at about 70 K/ps, with springs to keep hot anions from pairing. r²SCAN then aged each by keeping whichever of over 100 local disturbances lowered it, and r²SCAN+rVV10 relaxed it to zero stress. Plain r²SCAN then relaxed its atoms once more. Each site is a random hollow of a cell. The film only relaxes about the defect, and isn't melted or annealed with it, so an impurity that was there during growth may be bonded otherwise. The search can move the defect by a bond or more, and to another place at each charge. Our plane-wave PAW DFT code relaxed each charge at fixed volume and spin, first in r²SCAN (500 eV) from distorted starts and from the neighbouring charges' structures, and then in HSE06 (450 eV) from the best of those, and at some sites also from the bond that two holes make in the cell with nothing added, at Γ. Spin–orbit coupling and zero-point motion are left out. Charged cells have Kumagai and Oba's correction, and vertical levels that of Gake et al., both in our own code, with the film's dielectric constants from perturbation theory in r²SCAN, at Γ in one to three of its cells. A carrier that is trapped away from the defect gets a point charge of its own, even in a neutral cell. Where such a neutral has one pair and no spin, the defect's point charge is shifted by the dipole of the ions' moves. With a distant carrier the correction is rough, and can be off by more than the error stated below.", "known_error": "In our tests, mostly on vacancies, H and main-group guests in oxides and nitrides, a site's thermodynamic level in HSE06 moved by 0.05 eV in VASP at the same structures (root mean square), by 0.2 in a cell four times as large, and by 0.2 with 60% more starts, which moved a mean of six sites by 0.1. Most hardly moved, and a few by 1 eV or more. Those starts moved HSE06's vertical levels by 0.4 eV, and formation energies in both HSE06 and r²SCAN by 0.2, apart from two sites in Si₃N₄. Where we compared them, HSE06's gaps of such cells lay from about 1.5 eV under measured ones (SiO₂ and AlN) to about 1 over (Nb₂O₅), so whether a level near an edge is in a real film's gap isn't settled.", "check_against_measurements": "In HSE06, eleven vertical levels in amorphous oxides were 0.9 eV from measured absorption, photoemission and detrapping energies (root mean square), which misses our bar of 0.6, though an absorption also has the attraction that these leave out. The error in a change was 1.2 eV, against 2.1 for predicting none. HSE06's thermodynamic levels in two silicate glasses failed against redox potentials in melts: under 80% of pairs were in order, and changes were worse than predicting none. A melt compensates each charge and these cells don't, and the errors follow the defect's charge, by about 1 eV for each unit.", "definitions": "A level is the Fermi level at which two relaxed charges are equal in energy, whatever barrier lies between them. A vertical level keeps the atoms of its first charge, and has no attraction between electron and hole. Each method's edges are its own highest filled and lowest empty levels of the same cell with nothing added. They can be tail states, and they and the film's own traps can lie on the miscoordinated atoms that a fast quench leaves. U is the level at which a charge gains an electron less that at which it loses one. It is given only at sites where every carrier is on or beside the defect, and the spin on the Fe changes in both steps with no bond between anions made or broken, so its mean needn't be the difference of the mean levels. A carrier counts as spread if under about half of it lies in a sphere of 15 atoms' volume. So small a cell can't hold a shallow, hydrogen-like state. A state with no unpaired electron is spin-restricted. Each method has its own state of each charge, which is the lowest that it found before any correction, except that one with a spread carrier has to be 0.7 eV lower to count, and one with a carrier trapped elsewhere 0.5 eV. Charges that weren't tried can be lower, as the film itself can trap further carriers. A bond is any contact within 0.45 Å of the covalent radii's sum that no third atom bridges at over 80°. But two cations, or two anions, that have two N or O neighbours in common count as bonded only if they share a filled orbital near the gap. Formation energies have the Fermi level at the method's own valence edge, and exchange atoms with bcc Fe. They leave out what the glass itself gained, where undoing the defect shows a gain. If the Fe held all the change, its formal valence would be the charge. An atom's spin or share is that in its Voronoi cell. Where a state lists contacts between the film's cations, two that have an N or O neighbour in common appear only if they share a filled orbital near the gap. A real bond can be missing from that list.", "charges_tried": ["+4", "+3", "+2", "+1", "0"], "site": "6 of 6", "place_angstrom": [5.38, 4.56, 10.78], "the_host_cells_atoms_by_number_of_bonds_in_r2scan": {"O": {"2": 54, "3": 21}, "Ta": {"4": 1, "5": 9, "6": 18, "7": 2}}, "structure_before_relaxing_made_from_the_r2scan_host": {"lattice_angstrom": [[11.771, -0.259, -0.158], [-0.258, 11.714, 0.072], [-0.147, 0.063, 10.835]], "positions_angstrom": {"O1": [6.88, 5.65, 2.78], "O2": [3.8, 0.93, 8.19], "O3": [10.75, 1.14, 3.87], "O4": [6.19, 8.53, 7.12], "O5": [8.62, 11.17, 3.33], "O6": [0.07, 5.25, 7.31], "O7": [11.25, 5.93, 4.68], "O8": [5.7, 2.17, 9.89], "O9": [7.59, 6.25, 7.73], "O10": [4.79, 5.9, 7.98], "O11": [0.36, 3.97, 9.86], "O12": [8.88, 4.71, 0.42], "O13": [8.34, 9.63, 6.53], "O14": [4.68, 4.22, 3.54], "O15": [10.03, 8.7, 3.91], "O16": [6.92, 3.32, 1.42], "O17": [3.72, 3.0, 0.75], "O18": [0.02, 7.33, 10.18], "O19": [7.99, 8.76, 2.0], "O20": [2.47, 4.02, 6.28], "O21": [2.38, 10.32, 9.46], "O22": [5.54, 10.63, 3.24], "O23": [1.29, 1.76, 7.26], "O24": [2.24, 11.01, 6.67], "O25": [1.93, 5.25, 3.95], "O26": [4.18, 1.75, 5.39], "O27": [5.2, 10.63, 8.81], "O28": [0.22, 9.36, 5.98], "O29": [8.71, 3.28, 3.51], "O30": [5.91, 9.42, 0.52], "O31": [2.63, 3.12, 8.89], "O32": [11.24, 0.87, 9.79], "O33": [4.19, 6.58, 5.5], "O34": [7.0, 7.18, 4.82], "O35": [10.67, 11.43, 1.7], "O36": [6.95, 1.12, 4.34], "O37": [3.32, 9.97, 1.47], "O38": [2.08, 2.46, 3.25], "O39": [4.24, 0.28, 0.14], "O40": [1.94, 1.11, 10.06], "O41": [7.75, 3.27, 7.35], "O42": [1.88, 0.48, 1.67], "O43": [-0.07, 3.37, 5.35], "O44": [5.27, 11.01, 6.23], "O45": [9.28, 1.61, 5.73], "O46": [8.77, 1.92, 9.84], "O47": [9.37, 9.86, 0.3], "O48": [9.12, 7.62, 10.1], "O49": [10.74, 8.2, 1.55], "O50": [4.25, 6.86, 3.08], "O51": [7.81, 0.35, 7.66], "O52": [9.7, 5.87, 2.59], "O53": [6.9, 6.97, 10.6], "O54": [10.74, 9.3, 8.57], "O55": [1.86, 6.74, 6.01], "O56": [1.03, 7.52, 3.08], "O57": [8.87, 1.57, 1.63], "O58": [0.51, 10.06, 0.28], "O59": [6.21, 4.84, 5.71], "O60": [0.43, 10.75, 3.52], "O61": [9.99, 5.4, 8.98], "O62": [2.64, 8.86, 4.65], "O63": [4.86, 3.24, 7.58], "O64": [4.79, 1.31, 2.74], "O65": [1.16, 0.84, 4.98], "O66": [9.68, 7.58, 6.49], "O67": [11.65, 2.16, 1.5], "O68": [6.76, 0.35, 0.83], "O69": [10.55, 11.29, 6.5], "O70": [6.91, 4.48, 9.39], "O71": [3.49, 8.67, 7.61], "O72": [2.02, 6.32, 8.67], "O73": [3.15, 11.3, 4.21], "O74": [10.78, 2.15, 7.67], "O75": [7.52, 9.66, 9.23], "Ta76": [7.51, 8.73, 10.9], "Ta77": [8.28, 4.61, 2.24], "Ta78": [7.33, 2.0, 0.21], "Ta79": [5.55, 5.86, 4.2], "Ta80": [9.51, 9.79, 2.37], "Ta81": [8.82, 1.89, 7.7], "Ta82": [6.67, 10.31, 7.66], "Ta83": [0.74, 2.27, 9.05], "Ta84": [7.74, 7.66, 6.42], "Ta85": [3.79, 2.84, 2.63], "Ta86": [1.61, 10.39, 4.97], "Ta87": [8.26, 5.8, 9.72], "Ta88": [5.14, 0.19, 4.53], "Ta89": [2.67, 7.04, 4.08], "Ta90": [10.46, 1.18, 0.57], "Ta91": [0.7, 1.01, 3.05], "Ta92": [11.39, 1.3, 5.82], "Ta93": [3.27, 2.45, 6.86], "Ta94": [0.82, 4.99, 5.5], "Ta95": [3.26, 6.86, 7.36], "Ta96": [0.15, 5.69, 9.08], "Ta97": [8.71, 1.35, 3.82], "Ta98": [3.45, 10.6, 8.03], "Ta99": [10.39, 9.36, 6.75], "Ta100": [3.81, 2.0, 9.96], "Ta101": [5.1, 10.8, 1.44], "Ta102": [10.8, 8.6, 10.43], "Ta103": [10.94, 7.14, 3.25], "Ta104": [6.14, 4.61, 7.6], "Ta105": [2.13, 10.98, 0.42], "Fe106": [5.38, 4.56, 10.78]}}, "gap_in_hse06_ev": 4.88, "gap_in_r2scan_ev": 3.79, "levels": [{"charges": "+4/+3", "above_valence_edge_in_hse06_ev": 1.09, "below_conduction_edge_in_hse06_ev": 3.79, "above_valence_edge_in_r2scan_ev": 0.02, "notes_on_hse06": ["Here a carrier lies mainly on the film's atoms beyond the defect's first neighbours at charge +4, in a trap that the film has anyway or that the defect made."]}, {"charges": "+3/+2", "above_valence_edge_in_hse06_ev": 1.93, "below_conduction_edge_in_hse06_ev": 2.95, "above_valence_edge_in_r2scan_ev": 1.45}, {"charges": "+2/+1", "above_valence_edge_in_hse06_ev": 3.96, "below_conduction_edge_in_hse06_ev": 0.92, "above_valence_edge_in_r2scan_ev": 2.94}, {"charges": "+1/0", "above_valence_edge_in_hse06_ev": 4.61, "below_conduction_edge_in_hse06_ev": 0.26, "above_valence_edge_in_r2scan_ev": 3.44, "notes_on_hse06": ["Here the spin changes on the atoms beside the Fe, and hardly on the Fe itself."]}], "vertical_levels": [{"from_charge": "+3", "to_charge": "+2", "above_valence_edge_in_hse06_ev": 3.01, "below_conduction_edge_in_hse06_ev": 1.86}, {"from_charge": "+2", "to_charge": "+3", "above_valence_edge_in_hse06_ev": 0.19, "below_conduction_edge_in_hse06_ev": 4.69}, {"from_charge": "+1", "to_charge": "+2", "above_valence_edge_in_hse06_ev": 2.71, "below_conduction_edge_in_hse06_ev": 2.17}, {"from_charge": "0", "to_charge": "+1", "above_valence_edge_in_hse06_ev": 3.12, "below_conduction_edge_in_hse06_ev": 1.76}], "u_by_charge_in_hse06_ev": {"+2": 2.03}, "states_in_hse06": [{"charge": "+4", "unpaired_electrons": 4, "carriers": "some trapped elsewhere in the film", "lowest_of_the_charges_tried_at_fermi_levels": "below 1.09 eV", "formation_energy_in_r2scan_ev": -5.56, "correction_included_in_hse06_ev": 1.73, "bonds_of_the_added_Fe": "O at 1.83, O at 1.96, O at 1.97, O at 1.98, O at 2.37 Å", "atoms_with_most_spin": [{"atom": "Fe106", "spin": 4.25}, {"atom": "O73", "spin": -0.87, "from_the_added_atom_angstrom": 7.6, "bonds": "Ta at 2.11, Ta at 2.12 Å"}, {"atom": "O53", "spin": 0.2, "from_the_added_atom_angstrom": 1.8, "bonds": "Fe at 1.83, Ta at 1.88 Å"}, {"atom": "O12", "spin": 0.17, "from_the_added_atom_angstrom": 2.0, "bonds": "Ta at 1.96, Fe at 1.98, Ta at 2.01 Å"}], "other_minima": [{"uncorrected_energy_over_this_in_hse06_ev": 0.0, "unpaired_electrons": 6}, {"uncorrected_energy_over_this_in_hse06_ev": 0.01, "unpaired_electrons": 4}, {"uncorrected_energy_over_this_in_hse06_ev": 0.89, "unpaired_electrons": 4, "carriers": "on or beside the defect"}], "unpaired_electrons_tried_in_either_method": [0, 2, 4, 6], "starts": {"HSE06": 4, "r²SCAN": 29}, "largest_force_ev_per_angstrom": 0.016, "relaxed_positions_of_atoms_that_moved_over_0.15_angstrom": {"O1": [7.03, 5.53, 2.78], "O4": [6.3, 8.5, 7.46], "O5": [8.66, 11.01, 3.81], "O7": [11.42, 5.89, 4.45], "O9": [7.69, 6.17, 7.63], "O12": [8.43, 5.36, 0.52], "O13": [8.26, 9.7, 6.65], "O15": [10.34, 8.33, 3.29], "O16": [6.57, 3.61, 1.17], "O18": [-0.05, 7.42, 9.41], "O19": [8.0, 9.03, 2.2], "O22": [5.33, 10.55, 3.47], "O24": [2.1, 10.79, 6.62], "O25": [2.12, 5.27, 3.94], "O26": [4.01, 1.61, 5.39], "O27": [5.08, 10.55, 8.95], "O28": [-0.02, 9.34, 5.95], "O29": [8.35, 2.77, 3.37], "O30": [6.06, 9.83, 0.74], "O32": [11.26, 0.97, 9.98], "O35": [9.7, 11.77, 1.59], "O36": [6.86, 0.9, 4.77], "O41": [7.76, 3.32, 7.66], "O42": [1.49, 0.28, 1.66], "O44": [5.01, 10.88, 6.42], "O45": [9.29, 1.73, 5.9], "O46": [8.64, 1.64, 9.81], "O47": [9.69, 9.46, 0.59], "O48": [8.86, 7.69, 9.87], "O49": [10.92, 7.02, 0.87], "O51": [7.66, 0.38, 7.59], "O52": [10.01, 5.14, 2.61], "O53": [6.49, 7.31, 11.01], "O54": [10.6, 9.48, 8.68], "O56": [1.24, 7.33, 2.75], "O57": [8.99, 2.88, 0.94], "O58": [0.65, 9.65, 0.41], "O60": [-0.18, 10.87, 3.49], "O61": [10.04, 5.08, 9.1], "O62": [2.31, 8.97, 4.4], "O67": [11.6, 2.21, 1.69], "O68": [6.83, 0.68, 1.17], "O70": [6.74, 4.84, 9.52], "O72": [2.17, 6.12, 8.58], "O73": [2.93, 11.31, 4.17], "O75": [7.58, 9.98, 9.55], "Ta76": [7.51, 8.88, 11.17], "Ta77": [8.44, 4.33, 2.24], "Ta78": [7.21, 2.13, 0.16], "Ta80": [9.64, 9.96, 2.56], "Ta81": [8.76, 1.83, 7.85], "Ta82": [6.64, 10.31, 7.99], "Ta86": [1.22, 10.36, 4.98], "Ta87": [8.5, 5.9, 9.46], "Ta88": [5.12, 0.12, 4.76], "Ta90": [10.34, 1.51, 0.53], "Ta91": [0.65, 1.17, 3.07], "Ta96": [0.35, 5.67, 8.91], "Ta97": [8.66, 1.14, 4.23], "Ta99": [10.24, 9.47, 6.89], "Ta101": [5.04, 11.02, 1.67], "Ta102": [10.87, 8.45, 10.38], "Ta103": [11.18, 6.76, 2.75], "Fe106": [6.3, 5.51, 11.32]}}, {"charge": "+3", "unpaired_electrons": 5, "carriers": "on or beside the defect", "lowest_of_the_charges_tried_at_fermi_levels": "above 1.09 eV and below 1.93 eV", "formation_energy_in_r2scan_ev": -5.55, "correction_included_in_hse06_ev": 1.22, "bonds_of_the_added_Fe": "O at 1.83, O at 1.96, O at 1.97, O at 1.98, O at 2.33 Å", "atoms_with_most_spin": [{"atom": "Fe106", "spin": 4.24}, {"atom": "O53", "spin": 0.2, "from_the_added_atom_angstrom": 1.8, "bonds": "Fe at 1.83, Ta at 1.88 Å"}, {"atom": "O12", "spin": 0.18, "from_the_added_atom_angstrom": 2.0, "bonds": "Ta at 1.96, Fe at 1.97, Ta at 2.02 Å"}, {"atom": "O70", "spin": 0.14, "from_the_added_atom_angstrom": 2.0, "bonds": "Fe at 1.98, Ta at 2.05, Ta at 2.09 Å"}], "unpaired_electrons_tried_in_either_method": [1, 3, 5], "starts": {"HSE06": 1, "r²SCAN": 22}, "largest_force_ev_per_angstrom": 0.02, "relaxed_positions_of_atoms_that_moved_over_0.15_angstrom": {"O1": [7.05, 5.52, 2.76], "O4": [6.29, 8.5, 7.4], "O5": [8.71, 10.99, 3.82], "O6": [0.03, 5.35, 7.19], "O7": [11.46, 5.93, 4.44], "O9": [7.72, 6.18, 7.62], "O12": [8.46, 5.38, 0.51], "O15": [10.41, 8.35, 3.25], "O16": [6.6, 3.63, 1.15], "O18": [0.02, 7.42, 9.45], "O19": [8.04, 9.02, 2.16], "O22": [5.46, 10.58, 3.4], "O24": [2.12, 10.76, 6.61], "O25": [2.12, 5.2, 3.94], "O27": [5.1, 10.55, 8.93], "O28": [-0.03, 9.5, 5.91], "O29": [8.36, 2.77, 3.35], "O30": [6.11, 9.85, 0.68], "O32": [11.26, 0.95, 9.96], "O35": [9.69, 11.77, 1.58], "O36": [6.83, 0.87, 4.69], "O41": [7.78, 3.33, 7.67], "O42": [1.55, 0.32, 1.66], "O44": [4.98, 10.87, 6.4], "O45": [9.25, 1.75, 5.87], "O46": [8.64, 1.63, 9.79], "O47": [9.71, 9.49, 0.55], "O48": [8.9, 7.71, 9.83], "O49": [10.9, 7.03, 0.85], "O51": [7.65, 0.39, 7.57], "O52": [10.04, 5.13, 2.6], "O53": [6.53, 7.32, 10.97], "O54": [10.67, 9.46, 8.65], "O56": [1.28, 7.21, 2.64], "O57": [9.01, 2.9, 0.9], "O58": [0.67, 9.67, 0.43], "O60": [-0.11, 10.88, 3.45], "O61": [10.07, 5.11, 9.1], "O62": [2.23, 8.82, 4.39], "O67": [11.61, 2.19, 1.66], "O68": [6.86, 0.71, 1.15], "O69": [10.42, 11.4, 6.56], "O70": [6.77, 4.86, 9.52], "O72": [2.21, 6.1, 8.58], "O73": [2.98, 11.24, 4.21], "O75": [7.6, 9.97, 9.48], "Ta76": [7.55, 8.9, 11.11], "Ta77": [8.47, 4.32, 2.23], "Ta78": [7.23, 2.14, 0.13], "Ta80": [9.66, 9.96, 2.55], "Ta82": [6.63, 10.31, 7.93], "Ta86": [1.35, 10.38, 4.89], "Ta87": [8.52, 5.92, 9.45], "Ta88": [4.95, 0.05, 4.7], "Ta90": [10.35, 1.5, 0.51], "Ta91": [0.65, 1.17, 3.08], "Ta95": [3.37, 6.85, 7.25], "Ta96": [0.38, 5.67, 8.92], "Ta97": [8.58, 1.11, 4.23], "Ta99": [10.26, 9.5, 6.86], "Ta101": [5.08, 11.02, 1.65], "Ta102": [10.91, 8.48, 10.36], "Ta103": [11.22, 6.75, 2.71], "Fe106": [6.35, 5.54, 11.33]}}, {"charge": "+2", "unpaired_electrons": 4, "carriers": "on or beside the defect", "lowest_of_the_charges_tried_at_fermi_levels": "above 1.93 eV and below 3.96 eV", "formation_energy_in_r2scan_ev": -4.1, "correction_included_in_hse06_ev": 0.73, "bonds_of_the_added_Fe": "O at 1.97, O at 2.06, O at 2.08, O at 2.18 Å", "atoms_with_most_spin": [{"atom": "Fe106", "spin": 3.74}], "unpaired_electrons_tried_in_either_method": [0, 2, 4], "starts": {"HSE06": 1, "r²SCAN": 19}, "largest_force_ev_per_angstrom": 0.023, "relaxed_positions_of_atoms_that_moved_over_0.15_angstrom": {"O1": [6.79, 5.6, 2.56], "O16": [6.87, 3.4, 1.26], "O34": [7.09, 7.06, 4.76], "O41": [7.74, 3.28, 7.54], "O53": [6.85, 6.89, 10.73], "O70": [6.75, 4.66, 9.53], "Ta87": [8.41, 5.79, 9.64], "Fe106": [5.97, 5.24, 11.37]}}, {"charge": "+1", "unpaired_electrons": 3, "carriers": "on or beside the defect", "lowest_of_the_charges_tried_at_fermi_levels": "above 3.96 eV and below 4.61 eV", "formation_energy_in_r2scan_ev": -1.15, "correction_included_in_hse06_ev": 0.27, "bonds_of_the_added_Fe": "O at 1.99, O at 2.00, O at 2.09, O at 2.28 Å", "atoms_with_most_spin": [{"atom": "Fe106", "spin": 3.3}, {"atom": "Ta100", "spin": -0.29, "from_the_added_atom_angstrom": 2.7, "bonds": "O at 1.97, O at 1.97, O at 1.99, O at 1.99, O at 2.07, O at 2.15, O at 2.76 Å"}], "other_minima": [{"uncorrected_energy_over_this_in_hse06_ev": 0.44, "unpaired_electrons": 5, "carriers": "some trapped elsewhere in the film"}, {"uncorrected_energy_over_this_in_hse06_ev": 0.5, "unpaired_electrons": 5, "carriers": "some trapped elsewhere in the film"}], "unpaired_electrons_tried_in_either_method": [1, 3, 5], "starts": {"HSE06": 5, "r²SCAN": 18}, "largest_force_ev_per_angstrom": 0.012, "relaxed_positions_of_atoms_that_moved_over_0.15_angstrom": {"O8": [5.87, 2.06, 9.87], "O16": [6.93, 3.28, 1.27], "O17": [3.86, 3.14, 0.78], "O41": [7.77, 3.32, 7.53], "O46": [8.85, 1.79, 9.89], "O68": [6.83, 0.16, 0.85], "O70": [6.68, 4.67, 9.47], "Ta78": [7.44, 1.78, 0.24], "Fe106": [5.31, 4.06, 10.8]}}, {"charge": "0", "unpaired_electrons": 4, "carriers": "on or beside the defect", "lowest_of_the_charges_tried_at_fermi_levels": "above 4.61 eV", "formation_energy_in_r2scan_ev": 2.29, "bonds_of_the_added_Fe": "O at 1.95, O at 1.97, O at 2.04 Å", "atoms_with_most_spin": [{"atom": "Fe106", "spin": 3.42}, {"atom": "Ta78", "spin": 0.21, "from_the_added_atom_angstrom": 2.8, "bonds": "O at 1.84, O at 1.90, O at 1.95, O at 2.07, O at 2.21 Å"}], "other_minima": [{"uncorrected_energy_over_this_in_hse06_ev": 0.1, "unpaired_electrons": 2}], "unpaired_electrons_tried_in_either_method": [0, 2, 4], "starts": {"HSE06": 2, "r²SCAN": 15}, "largest_force_ev_per_angstrom": 0.027, "relaxed_positions_of_atoms_that_moved_over_0.15_angstrom": {"O8": [6.05, 1.46, 9.44], "O17": [3.92, 3.17, 0.78], "O31": [2.8, 3.06, 8.9], "O32": [11.37, 0.97, 9.88], "O40": [2.1, 1.16, 10.1], "O41": [7.79, 3.32, 7.49], "O62": [2.53, 8.87, 4.55], "O68": [6.76, 0.26, 0.99], "O70": [6.69, 4.59, 9.51], "Ta78": [7.21, 1.83, 0.15], "Ta83": [0.89, 2.27, 9.11], "Ta100": [4.18, 1.9, 9.87], "Fe106": [5.34, 4.14, 10.85]}}]}